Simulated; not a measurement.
{"formula": "PbSn(AsO4)2", "space_group": "C2/m", "property": "orbital make-up of the electronic states", "method": {"name": "r²SCAN, with Löwdin's projections of the states", "program": "our DFT code", "known_error": "In our tests on 61 crystals, our DFT code and VASP agreed within 0.05 eV on a centre and 1 point on a share nine times in ten, but another choice of orbitals often changes a share by 10 to 60% of itself, and typically moves a centre by 0.1 eV, or by 0.3 for an early metal's d and 0.7 for a metal's p."}, "notes": ["Our DFT code projects the states on free atoms' orbitals, made orthogonal by Löwdin's method, and our own script averages over energy, so counts and shares are approximate.", "A shell's centre is the mean energy of the middle 80% of its filled states, over all its element's atoms, and its marks are the means around their 10% and 90% points. Its count includes its share of the bonds, so a formally empty shell has one too.", "What a shell has below the lowest energy that is counted, as in the 2s bands of N, O and F, is left out, so its count can be short.", "Energies are from the valence-band top, and states are counted down to −12 eV, or −17 for Pb 6s, Sn 5s and As 4s. A shell may have gaps between its marks, so its centre is a mean and needn't be a level. Weight in a distant band can pull a mark far out, and the centre too.", "The shares of the highest filled and the lowest empty state are means over any states that are degenerate with them. Those within 0.3 eV can differ, since a flatter band nearby can outweigh that state.", "The rest of the states lies in shells that aren't named, such as most elements' outer s, or in no orbital, as between the atoms.", "These states are calculated without spin–orbit coupling, which would split Pb 6p and Sn 5p.", "The remaining notes are on the crystal's structure and ground state.", "The gap in r²SCAN is typically 20 to 30% too narrow, by our tests.", "With spin–orbit coupling a gap in r²SCAN is usually too narrow, so it needn't be nearer the real one than the gap without."], "values": {"filled_shells": {"Pb 6s": {"electrons_per_atom": 1.9, "centre_eV": -4.73, "lower_mark_eV": -6.7, "upper_mark_eV": -0.2}, "Pb 6p": {"electrons_per_atom": 0.7, "centre_eV": -2.74, "lower_mark_eV": -4.9, "upper_mark_eV": -1.3}, "Sn 5s": {"electrons_per_atom": 0.6, "centre_eV": -7.33, "lower_mark_eV": -9.6, "upper_mark_eV": -3.3}, "Sn 5p": {"electrons_per_atom": 0.9, "centre_eV": -4.85, "lower_mark_eV": -8.2, "upper_mark_eV": -2.3}, "As 4s": {"electrons_per_atom": 0.5, "centre_eV": -8.44, "lower_mark_eV": -9.5, "upper_mark_eV": -5.7}, "As 4p": {"electrons_per_atom": 1.2, "centre_eV": -4.55, "lower_mark_eV": -6.3, "upper_mark_eV": -2.4}, "O 2p": {"electrons_per_atom": 5.0, "centre_eV": -2.35, "lower_mark_eV": -6.2, "upper_mark_eV": -0.5}}, "shares_within_0.3_eV_of_the_valence_band_top_percent": {"O 2p": 85, "Pb 6s": 11, "As 4p": 1, "the rest": 2}, "shares_within_0.3_eV_of_the_conduction_band_bottom_percent": {"Sn 5s": 25, "O 2p": 21, "Pb 6p": 15, "As 4s": 14, "As 4p": 4, "the rest": 19}, "shares_of_the_highest_filled_state_percent": {"O 2p": 77, "Pb 6s": 19, "As 4p": 1, "the rest": 2}, "shares_of_the_lowest_empty_state_percent": {"Sn 5s": 24, "O 2p": 18, "Pb 6p": 18, "As 4s": 14, "As 4p": 5, "the rest": 21}}, "structure": {"cell": {"a": 8.224, "b": 5.535, "c": 7.641, "beta": 93.08}, "sites": [["Pb", "2a", 0, 0, 0], ["Sn", "2c", 0, 0, 0.5], ["As", "4i", 0.3691, 0, 0.7176], ["O", "4i", 0.244, 0, 0.5359], ["O", "4i", 0.2976, 0, 0.9158], ["O", "8j", 0.0109, 0.2487, 0.2985]], "relaxed_in": "r²SCAN", "starting_structure": "a calculated one, made by putting other elements into a structure from the Materials Project or the Crystallography Open Database and relaxing it with the learned potential PET-OMat"}, "ground_state": {"method": "r²SCAN", "program": "our DFT code", "energy_above_hull_meV_per_atom": 9, "magnetic_order": "none"}, "run_times": {"this_property": ["Our DFT code, r²SCAN single point with density of states (12 atoms, 144 k-points, 1,152-point k-mesh for the density of states): 36 s on 16 vCPUs (Intel Xeon)."]}}